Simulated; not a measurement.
{"material": "amorphous SiO₂/largely crystalline HfO₂ with an oxide layer of 75% Dy and 25% Sm", "family": "dipole layers between amorphous silica and largely crystalline hafnia", "design": {"dopant": "Dy", "codopant": "Sm", "share": 25}, "added_cations_1e14_per_cm2": {"Dy": 5.44, "Sm": 1.81}, "method": "Learned potentials made this structure. NEP89 quenched the two films, and PET-MAD relaxed them, and then, with every mass set to 25 u, melted the middle of the stack at 5000 K, held it at 3200 K for 4.5 ps, cooled it to 1400 K in 9 ps and then to 100 K, and relaxed it. r²SCAN in our DFT code at 500 eV (PAW, Γ point, dipole correction) then relaxed it for up to 12 steps, towards 0.12 eV/Å. Atoms tagged 0 stayed where the potentials put them, and those tagged 2 moved as one body. The undoped stacks' and crystalline oxides' values were calculated beforehand in our DFT code, with the same PAW files. A threshold shift is the vacuum step of a blank, which is the same stack with a layer of HfO₂, less this stack's. The learned potential is poor for open 4f shells, so it melted Y in place of Dy, and only the DFT relaxation tells the two apart. There Dy is trivalent, with its 4f electrons held in the core, so their levels are left out of the gap. The learned potential is poor for open 4f shells, so it melted Y in place of Sm, and only the DFT relaxation tells the two apart. There Sm is trivalent, with its 4f electrons held in the core, so their levels are left out of the gap.", "check_against_measurements": "This method missed its check: for six elements, differences between mean shifts were 0.32 V off, where 0.25 was allowed and predicting no change gives 0.44. That supports a large change's direction, and not its size. The other quantities are unchecked. Measured with Dy alone, in other stacks: about −0.25 V from a 1 nm cap, of which an unknown share reached the interface (Van Elshocht et al., Journal of Vacuum Science and Technology B 27, 209, 2009). No measured shift was compared for Sm.", "limits": "There is no silicon channel, gate metal or fixed charge, and the layer was put at the interface by hand. The potentials have no explicit long-range electrostatics. PET-MAD's energies favour large dipoles more than r²SCAN's do, so it probably exaggerates differences between layers. The slab's free faces can set its gap. The melt's height is fixed by an assumed volume for each oxide, which the added thickness mostly repeats.", "note": "This is one small glass. Its step scatters from glass to glass by 0.6 to 1.2 V, depending on the layer, so only the mean of many is a prediction. A state's shares are as our DFT code divides it among the atoms, and another division would give other shares.", "caution": "Some of these results are doubtful; see the notes after them.", "zero_of_the_shifts": "The blank only adds HfO₂ to HfO₂, which should shift nothing, yet its vacuum step lies 0.26 ± 0.05 V from that of the stack with no layer, for an unknown cause. So the zero of these shifts is unsure by about that much, and those from the blank were mostly more negative than the measured ones.", "threshold_shift_of_all_cells_V": {"mean": -0.396, "standard_error": 0.062, "cells": 128, "mean_from_the_stack_with_no_layer": -0.131}, "r2SCAN": {"vacuum_step_hafnia_less_silica_eV": -0.817, "slab_gap_eV": 4.334, "highest_filled_state_shares": {"O": 0.95, "Si": 0.0, "Hf": 0.04, "Dy": 0.0, "Sm": 0.0}, "lowest_empty_state_shares": {"O": 0.55, "Si": 0.04, "Hf": 0.23, "Dy": 0.11, "Sm": 0.08}, "threshold_shift_V": -0.354, "largest_force_left_eV_per_angstrom": 0.106, "dopants": {"Dy": {"effective_coordination_number": 5.71, "oxygen_bond_angstrom": 2.267, "share_of_its_oxygens_on_Si": 0.42, "share_of_its_oxygens_on_Hf": 0.62}, "Sm": {"effective_coordination_number": 4.6, "oxygen_bond_angstrom": 2.312, "share_of_its_oxygens_on_Si": 0.7, "share_of_its_oxygens_on_Hf": 0.3}}, "Si_O_Si_bridges": 40, "oxygens_on_one_Si": 16, "O_O_bonds": 0}, "structure_from_the_learned_potentials": {"cell_angstrom": [10.5, 10.5, 29.0], "elements": "O O O O O Si Si O O O O O O O Si O O Si O O O Si Si Si Si O O Si O O O Si O Si O O O O O O O Si O O O Si O Si O O Si Si O O Si O Si O O Si Si O O O Si O Si O O Si O Si Hf Hf Hf Hf Hf O O O O Hf O O Hf O Hf Hf Hf O O O O Hf O Hf O O O O O O O O O O O O O O O Hf Hf O Hf O Hf O O O Hf O Hf O O O O Hf O Hf O Hf Hf Hf O O O O O O O O O Hf Dy O O Dy O O O O Sm Dy O O O O Dy Sm Dy Dy O O", "tags": "11101111001111100001111010001011000001101101100001000001001011000110000121212121212221212211122211122221221121121221221211112211111121221221221111111111111111111111", "positions_angstrom": [[0.527, 7.409, 12.594], [2.365, 7.508, 10.579], [2.418, 4.621, 10.107], [6.349, 4.383, 5.904], [6.695, 8.984, 9.47], [2.044, 7.258, 12.175], [3.409, 4.861, 11.401], [4.822, 5.611, 11.102], [3.03, 7.819, 6.257], [0.044, 4.913, 8.635], [0.131, 0.442, 9.963], [8.156, 5.066, 14.186], [4.198, 9.548, 15.068], [7.258, 4.53, 11.324], [7.557, 10.316, 14.547], [4.617, 9.996, 6.425], [5.6, 1.878, 5.911], [1.66, 4.864, 8.691], [2.139, 3.711, 7.659], [6.489, 4.732, 17.957], [2.942, 8.301, 13.071], [7.692, 3.059, 10.865], [2.448, 8.779, 9.571], [7.954, 4.515, 6.169], [6.416, 5.899, 11.041], [3.749, 8.804, 8.606], [10.024, 2.492, 7.59], [2.183, 3.877, 6.038], [6.375, 2.428, 10.137], [4.959, 3.397, 7.984], [7.374, 9.785, 12.988], [7.516, 6.527, 13.905], [3.728, 3.622, 5.608], [8.817, 10.15, 6.305], [9.662, 0.844, 5.573], [1.021, 2.878, 5.443], [1.15, 9.013, 8.603], [7.936, 1.998, 12.031], [6.656, 6.421, 9.535], [2.187, 6.271, 8.096], [9.02, 3.143, 9.956], [3.627, 1.924, 11.518], [5.723, 0.973, 8.383], [9.458, 8.658, 10.194], [2.446, 10.014, 10.63], [6.803, 7.678, 8.456], [1.872, 5.429, 5.629], [10.202, 9.527, 9.087], [5.679, 7.827, 7.286], [0.392, 10.427, 12.547], [5.149, 3.364, 6.356], [10.038, 2.383, 5.962], [9.385, 9.998, 7.806], [8.171, 4.303, 7.784], [5.798, 0.552, 6.801], [3.783, 2.043, 9.882], [9.48, 3.697, 8.532], [8.848, 3.365, 5.422], [2.024, 1.66, 11.848], [4.233, 8.568, 7.091], [2.875, 8.61, 14.647], [8.243, 3.27, 16.233], [7.244, 10.468, 6.421], [8.555, 5.945, 5.652], [9.135, 7.288, 6.371], [3.831, 3.441, 12.075], [5.143, 2.286, 9.092], [8.223, 7.359, 7.73], [0.26, 7.228, 6.549], [1.817, 6.752, 6.584], [8.934, 8.699, 5.57], [1.182, 0.385, 11.203], [0.832, 1.157, 23.141], [4.938, 4.654, 19.397], [3.426, 2.907, 22.056], [10.309, 8.129, 19.405], [8.674, 6.407, 22.033], [8.917, 2.96, 19.804], [2.31, 4.656, 21.761], [6.8, 9.544, 15.856], [7.555, 4.658, 21.749], [5.074, 1.189, 19.442], [4.797, 2.911, 23.53], [7.239, 9.901, 23.566], [6.091, 1.156, 23.153], [8.892, 9.821, 19.818], [3.427, 6.409, 22.054], [7.643, 2.92, 18.127], [8.672, 9.907, 22.032], [1.983, 2.905, 23.578], [8.856, 1.089, 17.993], [1.064, 8.384, 17.694], [0.95, 2.843, 19.577], [6.092, 4.657, 23.15], [10.041, 2.907, 23.508], [0.836, 4.654, 23.143], [3.666, 9.857, 19.941], [1.528, 9.397, 15.093], [3.823, 0.865, 17.828], [4.836, 1.163, 21.571], [4.837, 8.157, 21.57], [7.24, 6.407, 23.564], [1.982, 6.407, 23.57], [6.178, 2.884, 19.614], [7.556, 8.156, 21.746], [10.083, 1.16, 21.552], [6.362, 1.26, 17.644], [0.955, 9.849, 19.799], [10.084, 8.161, 21.553], [8.879, 8.184, 17.777], [2.86, 1.87, 15.442], [6.093, 8.155, 23.148], [7.595, 6.365, 18.426], [7.24, 2.908, 23.566], [0.835, 8.158, 23.141], [3.701, 6.451, 19.88], [3.425, 9.91, 22.053], [4.796, 9.91, 23.525], [9.046, 4.906, 17.937], [1.981, 9.908, 23.574], [4.956, 8.061, 19.494], [8.926, 6.508, 19.938], [7.632, 9.973, 18.106], [6.194, 9.886, 19.473], [10.042, 6.408, 23.508], [4.796, 6.409, 23.53], [3.704, 2.832, 19.837], [2.362, 9.859, 18.327], [1.134, 0.894, 17.768], [9.972, 4.5, 16.054], [6.208, 6.408, 19.84], [10.418, 4.57, 19.445], [8.673, 2.908, 22.033], [10.334, 1.119, 19.405], [2.308, 1.159, 21.758], [10.084, 4.655, 21.555], [6.317, 7.876, 17.775], [2.311, 8.161, 21.76], [4.834, 4.662, 21.57], [0.932, 4.25, 17.389], [10.04, 9.913, 23.507], [7.555, 1.156, 21.755], [3.815, 8.328, 17.781], [5.246, 8.033, 16.05], [9.413, 8.731, 12.336], [4.716, 0.867, 12.019], [9.167, 10.374, 14.888], [1.045, 1.135, 14.513], [8.652, 7.646, 14.22], [2.59, 5.75, 12.46], [3.669, 4.67, 17.822], [7.003, 6.794, 12.309], [4.818, 1.052, 15.773], [2.468, 2.753, 17.868], [0.295, 6.302, 15.88], [6.23, 6.813, 14.885], [3.299, 7.276, 15.512], [0.897, 6.332, 19.297], [8.2, 2.883, 14.088], [6.484, 0.021, 11.077], [10.125, 8.331, 15.81], [2.211, 6.342, 17.448], [6.774, 1.266, 14.621], [10.368, 3.01, 14.68]]}, "structure_after_r2SCAN": {"cell_angstrom": [10.5, 10.5, 29.0], "elements": "O O O O O Si Si O O O O O O O Si O O Si O O O Si Si Si Si O O Si O O O Si O Si O O O O O O O Si O O O Si O Si O O Si Si O O Si O Si O O Si Si O O O Si O Si O O Si O Si Hf Hf Hf Hf Hf O O O O Hf O O Hf O Hf Hf Hf O O O O Hf O Hf O O O O O O O O O O O O O O O Hf Hf O Hf O Hf O O O Hf O Hf O O O O Hf O Hf O Hf Hf Hf O O O O O O O O O Hf Dy O O Dy O O O O Sm Dy O O O O Dy Sm Dy Dy O O", "tags": "11101111001111100001111010001011000001101101100001000001001011000110000121212121212221212211122211122221221121121221221211112211111121221221221111111111111111111111", "positions_angstrom": [[0.45, 7.332, 12.558], [2.262, 7.457, 10.478], [2.408, 4.578, 10.09], [6.349, 4.383, 5.904], [6.675, 8.96, 9.443], [1.948, 7.213, 12.065], [3.392, 4.846, 11.371], [4.824, 5.516, 11.008], [3.03, 7.819, 6.257], [0.044, 4.913, 8.635], [0.104, 0.428, 9.949], [8.252, 4.98, 14.115], [4.168, 9.39, 14.788], [7.272, 4.413, 11.355], [7.507, 10.141, 14.359], [4.617, 9.996, 6.425], [5.6, 1.878, 5.911], [1.66, 4.864, 8.691], [2.139, 3.711, 7.659], [6.334, 4.43, 17.57], [2.843, 8.336, 12.836], [7.669, 2.965, 10.772], [2.433, 8.773, 9.552], [7.954, 4.515, 6.169], [6.421, 5.788, 10.979], [3.749, 8.804, 8.606], [10.024, 2.492, 7.59], [2.183, 3.877, 6.038], [6.284, 2.502, 10.101], [4.959, 3.397, 7.984], [7.275, 9.583, 12.827], [7.501, 6.387, 13.798], [3.728, 3.622, 5.608], [8.817, 10.15, 6.305], [9.662, 0.844, 5.573], [1.021, 2.878, 5.443], [1.15, 9.013, 8.603], [7.878, 1.769, 11.813], [6.688, 6.374, 9.505], [2.187, 6.271, 8.096], [9.024, 3.105, 9.934], [3.522, 1.936, 11.556], [5.723, 0.973, 8.383], [9.465, 8.603, 10.144], [2.442, 10.003, 10.614], [6.803, 7.678, 8.456], [1.872, 5.429, 5.629], [10.202, 9.527, 9.087], [5.679, 7.827, 7.286], [0.41, 10.345, 12.508], [5.149, 3.364, 6.356], [10.038, 2.383, 5.962], [9.385, 9.998, 7.806], [8.171, 4.303, 7.784], [5.798, 0.552, 6.801], [3.777, 1.946, 9.917], [9.48, 3.697, 8.532], [8.848, 3.365, 5.422], [1.912, 1.714, 11.728], [4.233, 8.568, 7.091], [2.819, 8.491, 14.428], [8.137, 3.0, 15.93], [7.244, 10.468, 6.421], [8.555, 5.945, 5.652], [9.135, 7.288, 6.371], [3.779, 3.446, 12.082], [5.082, 2.27, 9.075], [8.223, 7.359, 7.73], [0.26, 7.228, 6.549], [1.817, 6.752, 6.584], [8.934, 8.699, 5.57], [1.166, 0.371, 11.176], [0.588, 0.863, 22.725], [4.763, 4.362, 18.997], [3.183, 2.613, 21.64], [10.131, 7.838, 19.038], [8.431, 6.113, 21.617], [8.702, 2.703, 19.375], [2.066, 4.362, 21.344], [6.74, 9.32, 15.589], [7.311, 4.364, 21.332], [4.843, 0.917, 19.05], [4.554, 2.617, 23.114], [6.996, 9.607, 23.15], [5.848, 0.861, 22.736], [8.678, 9.52, 19.44], [3.184, 6.115, 21.637], [7.429, 2.595, 17.747], [8.429, 9.613, 21.616], [1.74, 2.61, 23.161], [8.642, 0.774, 17.599], [0.944, 8.05, 17.398], [0.728, 2.537, 19.149], [5.848, 4.363, 22.734], [9.798, 2.612, 23.092], [0.592, 4.36, 22.727], [3.421, 9.576, 19.524], [1.529, 9.248, 15.037], [3.607, 0.608, 17.423], [4.593, 0.869, 21.155], [4.593, 7.863, 21.153], [6.997, 6.113, 23.148], [1.738, 6.113, 23.154], [5.962, 2.603, 19.247], [7.312, 7.862, 21.329], [9.84, 0.866, 21.135], [6.148, 0.992, 17.286], [0.746, 9.626, 19.351], [9.841, 7.867, 21.137], [8.749, 7.906, 17.404], [2.617, 1.845, 15.208], [5.85, 7.86, 22.732], [7.4, 6.093, 18.029], [6.996, 2.614, 23.15], [0.592, 7.864, 22.724], [3.469, 6.177, 19.43], [3.181, 9.616, 21.636], [4.552, 9.616, 23.108], [8.905, 4.765, 17.498], [1.737, 9.613, 23.158], [4.753, 7.788, 19.116], [8.707, 6.217, 19.541], [7.42, 9.664, 17.774], [5.965, 9.634, 19.13], [9.799, 6.114, 23.091], [4.552, 6.114, 23.113], [3.476, 2.555, 19.433], [2.171, 9.607, 17.878], [0.88, 0.616, 17.229], [9.839, 4.374, 15.681], [5.988, 6.111, 19.43], [10.212, 4.299, 19.029], [8.429, 2.614, 21.617], [10.123, 0.84, 18.983], [2.065, 0.865, 21.342], [9.84, 4.361, 21.139], [6.189, 7.689, 17.482], [2.067, 7.866, 21.344], [4.591, 4.368, 21.154], [0.775, 4.047, 17.056], [9.796, 9.619, 23.09], [7.312, 0.862, 21.339], [3.678, 8.097, 17.387], [5.139, 7.842, 15.761], [9.374, 8.722, 12.262], [4.548, 0.917, 12.242], [9.125, 10.162, 14.629], [0.771, 0.935, 14.579], [8.573, 7.548, 14.072], [2.574, 5.754, 12.402], [3.543, 4.37, 17.399], [6.973, 6.671, 12.239], [4.646, 1.0, 15.337], [2.272, 2.508, 17.473], [0.314, 6.102, 15.534], [6.201, 6.527, 14.769], [3.248, 7.089, 15.145], [0.702, 6.044, 18.964], [8.082, 2.778, 13.818], [6.298, -0.007, 11.051], [10.098, 8.1, 15.571], [2.078, 6.048, 17.127], [6.777, 1.099, 14.373], [10.196, 2.841, 14.359]]}, "notes_on_the_results": {"known_limit": "Where our DFT code holds a lanthanide's 4f shell in the core, it uses pslibrary's PAW files with an added f projector. That projector was set by agreement with VASP, so a repeat in VASP isn't wholly independent. "}, "run_times": ["melt and quench of 2 cells with the learned potential PET-MAD, 64 runs (164 atoms): 2,102 to 5,793 s each on 4 vCPUs (AMD EPYC, Intel Xeon).", "r²SCAN relaxation in our DFT code, 128 runs (164 atoms): 162 to 1,256 s each on 16 vCPUs (AMD EPYC, Intel Xeon).", "HSE06 single point in our DFT code, 4 runs (164 atoms): 432 to 1,277 s each on 16 vCPUs (AMD EPYC, Intel Xeon)."]}